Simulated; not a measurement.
{"material": "Fm-3m Al(111) on R-3m Ti₅Al₂C₃(0001)", "family": "joints between two conductors", "design": {"substrate": "Ti5Al2C3", "film": "Al", "fit": 1}, "method": "One abrupt interface between two stoichiometric slabs in vacuum, at 0 K, with the film strained to the substrate. Indices are on the axes of each space group's standard setting. Each crystal was relaxed beforehand in r²SCAN+rVV10 in VASP. The learned potential PET-MAD ranked its faces and endings, and with D3 chose the arrangement, and but for magnetic metals and some other magnets set the film's thinning and inner displacements and each slab's far face, which DFT holds as they are. r²SCAN+rVV10 in our DFT code (PAW, 480 eV, dipole correction) relaxed up to 6 Å on each side of the interface, and the same atoms of each slab alone, for up to three pairs of endings. The values are those of the pair with the highest work of separation less the cost of its two cuts, which is the potential's less what the bare slabs gain in DFT.", "check_against_measurements": {"summary": "The works were compared with published values for 30 pairs. The 6 pairs of solid elements, whose values rest on estimated surface energies, were 0.27 J/m² off (root mean square), but the 24 of a metal on a carbide, nitride or boride, mostly measured as liquid drops and then raised by 28% (the median by which the solid metals' calculated surface energies exceed their liquids' measured surface tensions), were 1.3 J/m² too high on average, and their differences hardly beat predicting none (1.15 against 1.26 J/m²). The work functions of 41 faces, nearly all of elements, were 0.31 eV off, and 0.11 eV too low on average. Works between other compounds, and the distance, are unchecked. About a fifth of the library was added after this comparison: most of its magnets, ordered alloys and semimetals, every crystal of over 24 atoms, and those with Pr, Nd or a noble gas.", "properties": {"work of separation": {"bar": "missed, with an error in a change of 1.18 J/m², against a bar of 0.45 and 1.44 for predicting no change", "least_change_taken_as_resolved": "1.45 J/m²"}, "contact potential": {"bar": "missed, with an error in a change of 0.41 eV, against a bar of 0.30 and 0.82 for predicting no change", "least_change_taken_as_resolved": "0.45 eV"}}}, "warnings": ["Nothing tests how far the two crystals would react in time, or whether this interface could be grown. Other faces, endings or oxygen contents can give very different values."], "substrate": {"formula": "Ti5Al2C3", "space_group": "R-3m", "lattice_lengths_A": [3.061, 3.061, 48.44], "face": "(0001)", "cells_in_the_ending": 1, "outer_planes_before_relaxing": "Ti, C at 1.1 Å, Ti at 2.4 Å", "on_the_relaxed_bare_face": "each element's outermost atom lies at a depth of 0.0 Å for Ti, 1.0 Å for C and 7.0 Å for Al", "bare_work_function_eV": 4.82}, "film": {"formula": "Al", "space_group": "Fm-3m", "lattice_lengths_A": [3.978, 3.978, 3.978], "face": "(111)", "cells_in_the_ending": 1, "outer_planes_before_relaxing": "Al, Al at 2.3 Å", "note": "The lattice lengths are the unstrained crystal's, and the bare levels the strained film's.", "bare_work_function_eV": 4.11}, "fit": "19 cells of Al(111) on 16 of Ti₅Al₂C₃(0001), with [5-3-2] along [1-210], in 129.8 Å² and 274 atoms; the film is strained by −0.1% and −0.1% in the plane and +0.2% along its normal", "values": {"work_of_separation_J_per_m2": 3.62, "shortest_distance_across_A": 2.64, "contact_potential_eV": -0.71}, "standard_errors": {}, "definitions": {"work_of_separation_J_per_m2": "The energy to part the interface into two relaxed slabs, with the film still strained.", "shortest_distance_across_A": "The shortest distance between an atom of the substrate and one of the film.", "contact_potential_eV": "The film's work function less the substrate's, on the bare faces that join."}, "search": ["the learned potential PET-MAD, with D3's dispersion, relaxed 48 placings of 3 pairs of endings, and has a work of separation of 4.06 J/m² for this one", "Ti₅Al₂C₃ ends, before relaxing and in one cell of its face, in Ti, C at 1.1 Å, Ti at 2.4 Å"], "other_endings": [], "bonding": "shortest distance across 2.64 Å (Al–Ti, the film's atom first); contacts within 1.17 times their covalent radii and 0.7 Å of both atoms' shortest: Al–Ti 30.0 per nm² at 2.64–3.27 Å", "structure": {"cell_A": [[12.244, 0.0, 0.0], [-6.122, 10.603, 0.0], [0.0, 0.0, 40.96]], "symbols": "Al Ti C Ti Al Ti C Ti C Ti Al Ti C Ti Al Ti C Ti C Ti Al Ti C Ti Al Ti C Ti C Ti Al Ti C Ti Al Ti C Ti C Ti Al Ti C Ti Al Ti C Ti C Ti Al Ti C Ti Al Ti C Ti C Ti Al Ti C Ti Al Ti C Ti C Ti Al Ti C Ti Al Ti C Ti C Ti Al Ti C Ti Al Ti C Ti C Ti Al Ti C Ti Al Ti C Ti C Ti Al Ti C Ti Al Ti C Ti C Ti Al Ti C Ti Al Ti C Ti C Ti Al Ti C Ti Al Ti C Ti C Ti Al Ti C Ti Al Ti C Ti C Ti Al Ti C Ti Al Ti C Ti C Ti Al Ti C Ti Al Ti C Ti C Ti Al Al Al Al Al Al Al Al Al Al Al Al Al Al Al Al Al Al Al Al Al Al Al Al Al Al Al Al Al Al Al Al Al Al Al Al Al Al Al Al Al Al Al Al Al Al Al Al Al Al Al Al Al Al Al Al Al Al Al Al Al Al Al Al Al Al Al Al Al Al Al Al Al Al Al Al Al Al Al Al Al Al Al Al Al Al Al Al Al Al Al Al Al Al Al Al Al Al Al Al Al Al Al Al Al Al Al Al Al Al Al Al Al Al", "substrate_atoms": 160, "positions_from_the_learned_potential_A": [[1.54, 0.88, 6.65], [-6.12, 10.6, 8.88], [0.0, 1.77, 10.04], [1.53, 0.88, 11.18], [0.0, 0.0, 13.43], [1.53, 0.88, 15.72], [-0.0, 1.77, 16.79], [0.0, 0.0, 18.08], [1.53, 0.9, 19.38], [-0.0, 1.78, 20.46], [0.01, 3.53, 6.65], [-1.53, 2.65, 8.88], [-1.53, 4.42, 10.04], [0.0, 3.53, 11.18], [-1.53, 2.65, 13.43], [-0.0, 3.53, 15.72], [-1.53, 4.42, 16.79], [10.71, 2.65, 18.08], [-0.01, 3.53, 19.38], [-1.57, 4.41, 20.43], [-1.52, 6.18, 6.65], [-3.06, 5.3, 8.88], [-3.06, 7.07, 10.04], [-1.53, 6.18, 11.18], [-3.06, 5.3, 13.43], [-1.53, 6.19, 15.72], [-3.06, 7.07, 16.79], [-3.06, 5.31, 18.08], [-1.52, 6.19, 19.39], [-3.06, 7.06, 20.47], [-3.06, 8.83, 6.65], [-4.59, 7.95, 8.88], [-4.59, 9.72, 10.04], [-3.06, 8.84, 11.18], [-4.59, 7.95, 13.43], [-3.06, 8.84, 15.72], [-4.59, 9.72, 16.79], [7.65, 7.95, 18.08], [-3.06, 8.82, 19.34], [-4.55, 9.73, 20.44], [4.6, 0.88, 6.65], [-3.06, 10.6, 8.88], [3.06, 1.77, 10.04], [4.59, 0.88, 11.18], [3.06, 0.0, 13.43], [4.59, 0.88, 15.72], [3.06, 1.77, 16.79], [3.06, 0.01, 18.07], [4.59, 0.87, 19.39], [3.08, 1.8, 20.43], [3.07, 3.53, 6.65], [1.53, 2.65, 8.88], [1.53, 4.42, 10.04], [3.06, 3.53, 11.18], [1.53, 2.65, 13.43], [3.06, 3.53, 15.72], [1.53, 4.42, 16.79], [1.53, 2.65, 18.08], [3.05, 3.55, 19.36], [1.5, 4.45, 20.44], [1.54, 6.18, 6.65], [0.0, 5.3, 8.88], [0.0, 7.07, 10.04], [1.53, 6.18, 11.18], [0.0, 5.3, 13.43], [1.53, 6.19, 15.72], [0.0, 7.07, 16.79], [-0.01, 5.3, 18.08], [1.54, 6.19, 19.34], [0.07, 7.05, 20.45], [0.01, 8.83, 6.65], [-1.53, 7.95, 8.88], [-1.53, 9.72, 10.04], [0.0, 8.84, 11.18], [-1.53, 7.95, 13.43], [-0.0, 8.84, 15.72], [-1.53, 9.72, 16.79], [-1.52, 7.95, 18.09], [0.0, 8.84, 19.41], [-1.59, 9.68, 20.45], [7.66, 0.88, 6.65], [0.0, 10.6, 8.88], [6.12, 1.77, 10.04], [7.65, 0.88, 11.18], [6.12, 0.0, 13.43], [7.65, 0.88, 15.72], [6.12, 1.76, 16.79], [-0.01, 10.6, 18.09], [7.64, 0.89, 19.34], [6.12, 1.77, 20.47], [6.13, 3.53, 6.65], [4.59, 2.65, 8.88], [4.59, 4.42, 10.04], [6.12, 3.53, 11.18], [4.59, 2.65, 13.43], [6.12, 3.53, 15.72], [4.59, 4.42, 16.79], [4.6, 2.65, 18.08], [6.15, 3.54, 19.38], [4.6, 4.35, 20.44], [4.6, 6.18, 6.65], [3.06, 5.3, 8.88], [3.06, 7.07, 10.04], [4.59, 6.18, 11.18], [3.06, 5.3, 13.43], [4.59, 6.19, 15.72], [3.06, 7.07, 16.79], [3.07, 5.3, 18.08], [4.58, 6.16, 19.39], [3.06, 7.07, 20.47], [3.07, 8.83, 6.65], [1.53, 7.95, 8.88], [1.53, 9.72, 10.04], [3.06, 8.84, 11.18], [1.53, 7.95, 13.43], [3.06, 8.84, 15.72], [1.53, 9.72, 16.79], [1.53, 7.96, 18.09], [3.05, 8.84, 19.39], [1.52, 9.79, 20.45], [10.72, 0.88, 6.65], [3.06, 10.6, 8.88], [9.18, 1.77, 10.04], [10.71, 0.88, 11.18], [9.18, 0.0, 13.43], [10.71, 0.88, 15.72], [9.18, 1.76, 16.79], [3.06, 10.6, 18.07], [10.73, 0.88, 19.38], [9.16, 1.73, 20.43], [9.19, 3.53, 6.65], [7.65, 2.65, 8.88], [7.65, 4.42, 10.04], [9.18, 3.53, 11.18], [7.65, 2.65, 13.43], [9.18, 3.53, 15.72], [7.65, 4.42, 16.79], [7.65, 2.66, 18.08], [9.17, 3.52, 19.36], [7.7, 4.47, 20.45], [7.66, 6.18, 6.65], [6.12, 5.3, 8.88], [6.12, 7.07, 10.04], [7.65, 6.18, 11.18], [6.12, 5.3, 13.43], [7.65, 6.19, 15.72], [6.12, 7.07, 16.79], [6.12, 5.3, 18.08], [7.64, 6.21, 19.38], [6.06, 7.1, 20.44], [6.13, 8.83, 6.65], [4.59, 7.95, 8.88], [4.59, 9.72, 10.04], [6.12, 8.84, 11.18], [4.59, 7.95, 13.43], [6.12, 8.84, 15.72], [4.59, 9.72, 16.79], [4.58, 7.95, 18.08], [6.14, 8.83, 19.35], [4.62, 9.68, 20.43], [10.63, 1.54, 34.31], [9.02, 1.36, 31.99], [9.98, 0.06, 29.69], [10.62, 1.55, 27.39], [9.02, 1.37, 25.08], [9.9, 0.11, 22.76], [3.22, 2.1, 34.31], [1.61, 1.92, 31.99], [2.57, 0.62, 29.69], [3.21, 2.11, 27.39], [1.65, 1.92, 25.15], [2.57, 0.55, 22.76], [0.64, 3.22, 34.31], [-0.97, 3.04, 31.99], [-0.01, 1.74, 29.69], [0.64, 3.23, 27.39], [-0.99, 3.08, 25.15], [-0.01, 1.72, 23.13], [-1.93, 4.33, 34.31], [8.7, 4.15, 31.99], [9.66, 2.85, 29.69], [-1.94, 4.34, 27.39], [8.69, 4.14, 25.06], [9.78, 2.92, 22.76], [8.05, 2.66, 34.31], [6.44, 2.48, 31.99], [7.4, 1.18, 29.69], [8.05, 2.67, 27.39], [6.43, 2.46, 25.1], [7.51, 1.18, 22.77], [5.48, 3.78, 34.31], [3.86, 3.59, 31.99], [4.82, 2.3, 29.69], [5.47, 3.78, 27.39], [3.85, 3.61, 25.07], [4.69, 2.35, 22.74], [2.9, 4.89, 34.31], [1.29, 4.71, 31.99], [2.25, 3.41, 29.69], [2.89, 4.9, 27.39], [1.28, 4.71, 25.08], [2.24, 3.29, 22.76], [0.32, 6.01, 34.31], [-1.29, 5.83, 31.99], [-0.33, 4.53, 29.69], [0.31, 6.02, 27.39], [-1.31, 5.83, 25.08], [-0.25, 4.55, 22.76], [-2.26, 7.12, 34.31], [-3.87, 6.94, 31.99], [-2.91, 5.64, 29.69], [-2.26, 7.13, 27.39], [-3.85, 6.95, 25.1], [-2.89, 5.51, 22.73], [7.41, 8.24, 34.31], [5.8, 8.06, 31.99], [6.76, 6.76, 29.69], [7.4, 8.25, 27.39], [5.8, 8.06, 25.06], [6.94, 6.62, 22.89], [7.73, 5.45, 34.31], [6.12, 5.27, 31.99], [7.08, 3.97, 29.69], [7.72, 5.46, 27.39], [6.12, 5.27, 25.15], [6.88, 3.86, 22.89], [5.15, 6.57, 34.31], [3.54, 6.38, 31.99], [4.5, 5.09, 29.69], [5.15, 6.57, 27.39], [3.52, 6.41, 25.11], [4.51, 5.31, 22.91], [2.58, 7.68, 34.31], [0.96, 7.5, 31.99], [1.92, 6.2, 29.69], [2.57, 7.69, 27.39], [0.93, 7.47, 25.11], [1.88, 6.1, 22.77], [-0.0, 8.8, 34.31], [-1.61, 8.62, 31.99], [-0.65, 7.32, 29.69], [-0.01, 8.81, 27.39], [-1.64, 8.66, 25.12], [-0.92, 7.43, 22.88], [-2.58, 9.91, 34.31], [-4.19, 9.73, 31.99], [-3.23, 8.43, 29.69], [-2.59, 9.92, 27.39], [-4.2, 9.74, 25.09], [-3.3, 8.54, 22.77], [0.97, 0.43, 34.31], [11.6, 0.25, 31.99], [6.44, 9.55, 29.69], [0.96, 0.43, 27.39], [11.57, 0.21, 25.15], [6.33, 9.6, 22.76], [4.83, 9.36, 34.31], [3.22, 9.17, 31.99], [4.18, 7.88, 29.69], [4.82, 9.36, 27.39], [3.22, 9.17, 25.08], [4.28, 7.97, 22.74], [2.25, 10.47, 34.31], [0.64, 10.29, 31.99], [1.6, 8.99, 29.69], [2.25, 10.48, 27.39], [0.68, 10.29, 25.11], [1.61, 8.72, 22.86], [5.8, 0.99, 34.31], [4.19, 0.8, 31.99], [-0.98, 10.11, 29.69], [5.79, 0.99, 27.39], [4.19, 0.82, 25.08], [-0.76, 10.26, 22.89]], "relaxed_positions_A": [[1.54, 0.88, 6.65], [-6.12, 10.6, 8.88], [0.0, 1.77, 10.04], [1.53, 0.88, 11.18], [0.0, 0.0, 13.43], [1.53, 0.88, 15.72], [-0.0, 1.77, 16.79], [0.0, 0.0, 18.08], [1.53, 0.89, 19.38], [0.0, 1.77, 20.47], [0.01, 3.53, 6.65], [-1.53, 2.65, 8.88], [-1.53, 4.42, 10.04], [0.0, 3.53, 11.18], [-1.53, 2.65, 13.43], [0.0, 3.53, 15.72], [-1.53, 4.42, 16.79], [10.71, 2.65, 18.08], [-0.01, 3.53, 19.38], [-1.57, 4.42, 20.43], [-1.52, 6.18, 6.65], [-3.06, 5.3, 8.88], [-3.06, 7.07, 10.04], [-1.53, 6.18, 11.18], [-3.06, 5.3, 13.43], [-1.53, 6.19, 15.72], [-3.06, 7.07, 16.79], [-3.06, 5.31, 18.07], [-1.52, 6.19, 19.38], [-3.06, 7.06, 20.45], [-3.06, 8.83, 6.65], [-4.59, 7.95, 8.88], [-4.59, 9.72, 10.04], [-3.06, 8.84, 11.18], [-4.59, 7.95, 13.43], [-3.06, 8.84, 15.72], [-4.59, 9.72, 16.79], [7.65, 7.95, 18.08], [-3.06, 8.82, 19.35], [-4.56, 9.72, 20.43], [4.6, 0.88, 6.65], [-3.06, 10.6, 8.88], [3.06, 1.77, 10.04], [4.59, 0.88, 11.18], [3.06, 0.0, 13.43], [4.59, 0.88, 15.72], [3.06, 1.77, 16.79], [3.06, 0.0, 18.07], [4.59, 0.87, 19.38], [3.08, 1.79, 20.43], [3.07, 3.53, 6.65], [1.53, 2.65, 8.88], [1.53, 4.42, 10.04], [3.06, 3.53, 11.18], [1.53, 2.65, 13.43], [3.06, 3.53, 15.72], [1.53, 4.42, 16.79], [1.53, 2.65, 18.08], [3.06, 3.54, 19.36], [1.51, 4.44, 20.43], [1.54, 6.18, 6.65], [0.0, 5.3, 8.88], [0.0, 7.07, 10.04], [1.53, 6.18, 11.18], [0.0, 5.3, 13.43], [1.53, 6.19, 15.72], [0.0, 7.07, 16.79], [-0.0, 5.3, 18.08], [1.54, 6.19, 19.35], [0.06, 7.05, 20.45], [0.01, 8.83, 6.65], [-1.53, 7.95, 8.88], [-1.53, 9.72, 10.04], [0.0, 8.84, 11.18], [-1.53, 7.95, 13.43], [0.0, 8.84, 15.72], [-1.53, 9.72, 16.79], [-1.52, 7.95, 18.08], [0.0, 8.84, 19.4], [-1.58, 9.68, 20.45], [7.66, 0.88, 6.65], [0.0, 10.6, 8.88], [6.12, 1.77, 10.04], [7.65, 0.88, 11.18], [6.12, 0.0, 13.43], [7.65, 0.88, 15.72], [6.12, 1.77, 16.79], [-0.01, 10.6, 18.08], [7.64, 0.89, 19.35], [6.12, 1.77, 20.45], [6.13, 3.53, 6.65], [4.59, 2.65, 8.88], [4.59, 4.42, 10.04], [6.12, 3.53, 11.18], [4.59, 2.65, 13.43], [6.12, 3.53, 15.72], [4.59, 4.42, 16.79], [4.6, 2.65, 18.07], [6.14, 3.54, 19.38], [4.6, 4.36, 20.44], [4.6, 6.18, 6.65], [3.06, 5.3, 8.88], [3.06, 7.07, 10.04], [4.59, 6.18, 11.18], [3.06, 5.3, 13.43], [4.59, 6.19, 15.72], [3.06, 7.07, 16.79], [3.06, 5.3, 18.08], [4.58, 6.16, 19.38], [3.06, 7.07, 20.45], [3.07, 8.83, 6.65], [1.53, 7.95, 8.88], [1.53, 9.72, 10.04], [3.06, 8.84, 11.18], [1.53, 7.95, 13.43], [3.06, 8.84, 15.72], [1.53, 9.72, 16.79], [1.53, 7.96, 18.08], [3.05, 8.84, 19.38], [1.52, 9.78, 20.44], [10.72, 0.88, 6.65], [3.06, 10.6, 8.88], [9.18, 1.77, 10.04], [10.71, 0.88, 11.18], [9.18, 0.0, 13.43], [10.71, 0.88, 15.72], [9.18, 1.77, 16.79], [3.06, 10.6, 18.07], [10.72, 0.88, 19.39], [9.17, 1.73, 20.43], [9.19, 3.53, 6.65], [7.65, 2.65, 8.88], [7.65, 4.42, 10.04], [9.18, 3.53, 11.18], [7.65, 2.65, 13.43], [9.18, 3.53, 15.72], [7.65, 4.42, 16.79], [7.65, 2.65, 18.08], [9.18, 3.52, 19.36], [7.7, 4.46, 20.44], [7.66, 6.18, 6.65], [6.12, 5.3, 8.88], [6.12, 7.07, 10.04], [7.65, 6.18, 11.18], [6.12, 5.3, 13.43], [7.65, 6.19, 15.72], [6.12, 7.07, 16.79], [6.12, 5.3, 18.09], [7.64, 6.2, 19.38], [6.07, 7.1, 20.44], [6.13, 8.83, 6.65], [4.59, 7.95, 8.88], [4.59, 9.72, 10.04], [6.12, 8.84, 11.18], [4.59, 7.95, 13.43], [6.12, 8.84, 15.72], [4.59, 9.72, 16.79], [4.59, 7.95, 18.07], [6.13, 8.84, 19.36], [4.61, 9.69, 20.43], [10.64, 1.57, 34.37], [9.02, 1.39, 32.05], [9.98, 0.09, 29.75], [10.63, 1.58, 27.45], [9.02, 1.36, 25.13], [9.91, 0.11, 22.79], [3.23, 2.13, 34.37], [1.61, 1.95, 32.05], [2.57, 0.65, 29.75], [3.22, 2.14, 27.45], [1.63, 1.92, 25.19], [2.57, 0.55, 22.78], [0.65, 3.24, 34.37], [-0.96, 3.06, 32.05], [-0.0, 1.76, 29.75], [0.64, 3.25, 27.45], [-0.99, 3.07, 25.19], [-0.01, 1.73, 23.13], [-1.93, 4.36, 34.37], [8.7, 4.18, 32.05], [9.66, 2.88, 29.75], [-1.94, 4.37, 27.45], [8.69, 4.14, 25.12], [9.79, 2.93, 22.79], [8.06, 2.69, 34.37], [6.45, 2.5, 32.05], [7.41, 1.21, 29.75], [8.05, 2.69, 27.45], [6.44, 2.47, 25.15], [7.5, 1.18, 22.78], [5.48, 3.8, 34.37], [3.87, 3.62, 32.05], [4.83, 2.32, 29.75], [5.47, 3.81, 27.45], [3.85, 3.6, 25.13], [4.7, 2.37, 22.75], [2.9, 4.92, 34.37], [1.29, 4.74, 32.05], [2.25, 3.44, 29.75], [2.9, 4.93, 27.45], [1.28, 4.72, 25.14], [2.23, 3.28, 22.77], [0.33, 6.03, 34.37], [-1.29, 5.85, 32.05], [-0.33, 4.55, 29.75], [0.32, 6.04, 27.45], [-1.3, 5.84, 25.13], [-0.25, 4.57, 22.79], [-2.25, 7.15, 34.37], [-3.86, 6.97, 32.05], [-2.9, 5.67, 29.75], [-2.26, 7.16, 27.45], [-3.86, 6.95, 25.14], [-2.9, 5.52, 22.75], [7.42, 8.27, 34.37], [5.8, 8.08, 32.05], [6.76, 6.79, 29.75], [7.41, 8.27, 27.45], [5.8, 8.07, 25.12], [6.91, 6.64, 22.91], [7.74, 5.48, 34.37], [6.12, 5.29, 32.05], [7.08, 4.0, 29.75], [7.73, 5.48, 27.45], [6.12, 5.27, 25.18], [6.92, 3.86, 22.9], [5.16, 6.59, 34.37], [3.55, 6.41, 32.05], [4.51, 5.11, 29.75], [5.15, 6.6, 27.45], [3.52, 6.4, 25.15], [4.5, 5.26, 22.93], [2.58, 7.71, 34.37], [0.97, 7.53, 32.05], [1.93, 6.23, 29.75], [2.57, 7.72, 27.45], [0.95, 7.49, 25.15], [1.89, 6.11, 22.78], [0.0, 8.82, 34.37], [-1.61, 8.64, 32.05], [-0.65, 7.34, 29.75], [-0.0, 8.83, 27.45], [-1.63, 8.64, 25.15], [-0.9, 7.43, 22.88], [-2.57, 9.94, 34.37], [-4.19, 9.76, 32.05], [-3.23, 8.46, 29.75], [-2.58, 9.95, 27.45], [-4.2, 9.75, 25.13], [-3.3, 8.53, 22.78], [0.97, 0.45, 34.37], [11.6, 0.27, 32.05], [6.44, 9.58, 29.75], [0.96, 0.46, 27.45], [11.58, 0.23, 25.19], [6.32, 9.62, 22.78], [4.84, 9.38, 34.37], [3.22, 9.2, 32.05], [4.18, 7.9, 29.75], [4.83, 9.39, 27.45], [3.22, 9.16, 25.12], [4.29, 7.95, 22.75], [2.26, 10.5, 34.37], [0.65, 10.32, 32.05], [1.61, 9.02, 29.75], [2.25, 10.51, 27.45], [0.67, 10.29, 25.15], [1.62, 8.73, 22.86], [5.8, 1.01, 34.37], [4.19, 0.83, 32.05], [-0.97, 10.13, 29.75], [5.8, 1.02, 27.45], [4.19, 0.81, 25.12], [-0.78, 10.26, 22.89]], "largest_force_eV_per_A": 0.011}, "run_times": ["structure search with the learned potential PET-MAD and D3 (274 atoms): 532 s on 16 vCPUs (AMD EPYC).", "r²SCAN+rVV10 relaxation of a slab in our DFT code, 3 runs (114 to 274 atoms): 48 to 611 s each on 16 vCPUs (AMD EPYC).", "r²SCAN+rVV10 single point of a slab in our DFT code (274 atoms): 621 s on 60 vCPUs (Intel Xeon).", "r²SCAN+rVV10 single point of a slab in our DFT code, 2 runs (114 to 160 atoms): 51 to 248 s each on 16 vCPUs (AMD EPYC)."]}